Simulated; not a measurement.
{"formula": "PaHTeSe", "space_group": "R3m", "property": "orbital make-up of the electronic states", "method": {"name": "r²SCAN+rVV10, with Löwdin's projections of the states", "program": "our DFT code", "known_error": "In our tests on 61 crystals, our DFT code and VASP agreed within 0.05 eV on a centre and 1 point on a share nine times in ten, but another choice of orbitals often changes a share by 10 to 60% of itself, and typically moves a centre by 0.1 eV, or by 0.3 for an early metal's d and 0.7 for a metal's p."}, "notes": ["Our DFT code projects the states on free atoms' orbitals, made orthogonal by Löwdin's method, and our own script averages over energy, so counts and shares are approximate.", "A shell's centre is the mean energy of the middle 80% of its filled states, over all its element's atoms, and its marks are the means around their 10% and 90% points. Its count includes its share of the bonds, so a formally empty shell has one too.", "Energies are from the valence-band top, and states are counted down to −12 eV, or −17 for Pa 6d, Te 5s, Te 5p and Se 4p. A shell may have gaps between its marks, so its centre is a mean and needn't be a level. Weight in a distant band can pull a mark far out, and the centre too.", "In reality the 5f states of Pa are much changed by spin–orbit coupling and by correlation, which are left out, so their figures are only a rough guide.", "The shares of the highest filled and the lowest empty state are means over any states that are degenerate with them. Those within 0.3 eV can differ, since a flatter band nearby can outweigh that state.", "The rest of the states lies in shells that aren't named, such as most elements' outer s, or in no orbital, as between the atoms. Most metals' empty p shells aren't projected on, so their neighbours' counts and shares take in part of that weight.", "The d shell of Pa is wide enough to take in part of the neighbours' states, so its weight in the filled states can be too high.", "These states are calculated without spin–orbit coupling, which would split Se 4p and Te 5p.", "The remaining notes are on the crystal's structure and ground state.", "Few compounds of Pa have been made, so a missing competing phase is likelier than usual.", "Without spin–orbit coupling, a narrow gap in r²SCAN+rVV10 of a compound of Sb, Te, Hg or Tl can be too wide as well as too narrow.", "With spin–orbit coupling a gap in r²SCAN+rVV10 is usually too narrow, so it needn't be nearer the real one than the gap without."], "values": {"filled_shells": {"Pa 6d": {"electrons_per_atom": 3.0, "centre_eV": null, "lower_mark_eV": null, "upper_mark_eV": -0.8}, "Pa 5f": {"electrons_per_atom": 1.6, "centre_eV": -1.15, "lower_mark_eV": -3.1, "upper_mark_eV": -0.3}, "H 1s": {"electrons_per_atom": 1.0, "centre_eV": -3.82, "lower_mark_eV": -4.9, "upper_mark_eV": -1.5}, "Te 5s": {"electrons_per_atom": 1.7, "centre_eV": -9.81, "lower_mark_eV": -10.1, "upper_mark_eV": -6.9}, "Te 5p": {"electrons_per_atom": 4.0, "centre_eV": -1.27, "lower_mark_eV": -3.1, "upper_mark_eV": -0.3}, "Se 4p": {"electrons_per_atom": 4.2, "centre_eV": -2.0, "lower_mark_eV": -3.4, "upper_mark_eV": -0.7}}, "shares_within_0.3_eV_of_the_valence_band_top_percent": {"Te 5p": 52, "Pa 5f": 26, "Se 4p": 10, "Pa 6d": 8, "Te 5s": 1, "H 1s": 1, "the rest": 2}, "shares_within_0.3_eV_of_the_conduction_band_bottom_percent": {"Pa 5f": 94, "Pa 6d": 4, "Te 5p": 1, "Se 4p": 1, "the rest": 1}, "shares_of_the_highest_filled_state_percent": {"Te 5p": 50, "Pa 5f": 33, "Se 4p": 8, "Pa 6d": 5, "Te 5s": 2, "H 1s": 1, "the rest": 2}, "shares_of_the_lowest_empty_state_percent": {"Pa 5f": 87, "Pa 6d": 11, "Se 4p": 2, "the rest": 1}}, "structure": {"cell": {"a": 3.942, "c": 20.938}, "sites": [["Pa", "3a", 0, 0, 0], ["H", "3a", 0, 0, 0.3371], ["Te", "3a", 0, 0, 0.7646], ["Se", "3a", 0, 0, 0.5846]], "relaxed_in": "r²SCAN+rVV10", "starting_structure": "a calculated one from the Alexandria database"}, "ground_state": {"method": "r²SCAN+rVV10", "program": "our DFT code", "energy_above_hull_meV_per_atom": 0, "magnetic_order": "none"}, "notes_on_the_results": {"notes": ["Part of Pa 6d lies far down, among the s bands, which pull its lower mark down to −9.8 eV, and can pull its centre too, which comes out at −3.26 eV, so neither is given as a value."]}, "run_times": {"this_property": ["Our DFT code, r²SCAN+rVV10 single point with density of states (4 atoms, 8×8×8 k-mesh, 17×17×17 k-mesh for the density of states): 32 s on 16 vCPUs (Intel Xeon)."]}}